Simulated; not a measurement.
{"film": "amorphous InGaZnO₄", "defect": "one added H", "method": "Plane-wave PAW DFT in VASP 6.6.1, with the potentials In_d, Ga_d_GW, Zn, O and H, at 450 eV, in a periodic amorphous cell of about 72 metal atoms, made self-consistent at the one k-point (¼, ¼, ¼). Each run begins with a rough one in PBEsol, which in a charged cell gives a BRMIX warning, as it starts from neutral atoms. Every run is a single point at a structure that r²SCAN relaxed in our DFT code, in a cell that a learned potential had quenched. A defect's structure is a minimum from a search about one site. It needn't be the lowest there, nor its charge the stable one. The cell has one defect for about 100 O, and a uniform background cancels any charge. Its O are matched to the perfect film's by the least movement, which also names any vacant site, and a distance from the defect is from the nearest of that site and its H. r²SCAN and LAK are meta-GGAs, and HSE06 is a screened hybrid. A quadrupole coupling, as NMR sees it, is C_Q = eQV_zz/h, where V_zz is the largest principal value in size of the electric field gradient at the nucleus, with the atoms at rest and no spin. η is that tensor's asymmetry, from 0 to 1, and near 1 the sign of C_Q means little. Q is 2.85783 for ²H, −25.58 for ¹⁷O, 772 for ¹¹⁵In, 107 for ⁷¹Ga and 122 for ⁶⁷Zn, in mb (Pyykkö, Mol. Phys. 116, 1328, 2018), the last good to 8%. The cores are frozen, so their polarisation is left out. The atoms described are any H, any hydroxyl's O, the nearest metal to any H on metal and, where electrons are trapped, the nearby metal or pair of metals whose spheres gain most s electrons in r²SCAN. Beside an H, those must also match the metals that hold the electrons in our DFT code. If that leaves no O or no metal, the most changed one is added, which is that within 4 Å whose 1s level the defect moves most, up or down. In, Ga and Zn count as bonded to O within 2.65, 2.35 and 2.5 Å, and to H within 2.45, 2.2 and 2.25, and H to O within 1.3.", "film's_making": "The film is modelled by 8 cubic, periodic and stoichiometric cells of 168 atoms, with no surface and no hydrogen of their own. A learned potential cooled each from a melt, at 10 K/ps from 1,900 to 700 K, at no pressure. r²SCAN relaxed the cells to zero pressure, though a cube keeps a shear stress of about 1 GPa, and aged them: it put a vacancy (neutral, and +2) or a proton at each O, or a hydride beside each metal atom, relaxed, undid that and relaxed again, and kept any form that was over 0.04 eV lower with no O–O or metal–metal bond. A wider search can still find lower ones. A sputtered or ALD film isn't made so, and its structure may differ.", "known_errors": "Against PySCF's r²SCAN with all electrons in 11 small molecules, the gradients at In, Ga and Zn were on average 10 to 12% too small with the usual potentials, and 2 to 4% with semicore ones, which free the next s and p shells. With either they were about 4% too small at O, and 3% too large at H. In four cells of amorphous InGaZnO₄, semicore potentials raised In's by 10%, Ga's by 9% and Zn's by 4%. No value here is corrected for that. In five defects' cells with the usual potentials, a cutoff of 600 eV or four k-points moved an element's in r²SCAN by under 1% on average. No larger cell was tried, and no second code has repeated a film.", "lab_check": "Against seven measured couplings of Zn, Ga and O in crystalline oxides and hydroxides, r²SCAN's median miss was 20%, which misses our bar of 15%, LAK's 20% and HSE06's 18%. r²SCAN's were 20 to 26% too small at three Ga, 43% at the one Zn, and up to 17% too large at three O. With semicore potentials, which we tried afterwards, its median miss was 18%. We found none at In or H, or in a film.", "series": "Quadrupole couplings: added H atoms in amorphous InGaZnO₄", "cell": {"name": "cell 6, site 131", "atoms_with_no_defect": "In24 Ga24 Zn24 O96", "side_Å": 12.75, "film's_density_g/cm³": 5.84}, "charge": "+1", "hydrogen_is": "a hydroxyl", "atoms_within_4_Å_of_the_defect_or_described_below,_by_their_numbers_in_this_cell,_xyz_in_Å": "H 168: 0.00 0.00 0.00; O 100: -0.97 -0.04 0.08; O 85: 1.51 -1.77 -0.16; O 122: 0.28 -0.61 -2.25; Ga 47: -1.37 -1.11 -1.56; Zn 50: -1.40 1.59 1.18; Zn 66: -1.31 -1.67 1.35; O 144: 2.04 1.54 -0.13; O 160: 0.06 -0.98 2.57; Zn 49: 1.83 -1.33 1.68; Ga 37: 2.21 -0.84 -1.67; O 97: 0.19 1.89 2.26; O 131: -1.54 -2.62 -0.46; Ga 33: 1.99 1.62 1.70; O 141: -1.79 2.75 -0.25; O 143: -2.88 0.10 -1.86; O 104: -2.19 0.82 2.78; In 5: 0.62 -3.66 -0.32; O 126: 2.98 0.19 2.24; In 15: 0.53 0.99 -3.59; Ga 40: -3.00 1.89 -1.25; Ga 28: -0.38 0.55 3.73; O 124: 2.53 0.70 -2.88; O 139: -0.16 -3.56 1.73; In 19: 1.82 3.33 -1.25", "nuclei": [{"nucleus": "²H of atom 168", "is": "a hydroxyl's H", "neighbours_(and_how_many_O_each_metal_has)": "nearest O at 0.971 and 2.33 Å; its O has Ga at 2.01 Å (5 O), Zn at 2.01 Å (4 O), Zn at 2.10 Å (5 O)", "C_Q_MHz": {"r²SCAN": 0.281, "LAK": 0.281, "HSE06": 0.282}, "η": {"r²SCAN": 0.06, "LAK": 0.06, "HSE06": 0.06}}, {"nucleus": "¹⁷O of atom 100", "is": "a hydroxyl's O", "neighbours_(and_how_many_O_each_metal_has)": "Ga at 2.01 Å (5 O), Zn at 2.01 Å (4 O), Zn at 2.10 Å (5 O); H at 0.971 Å", "from_the_defect_Å": 0.97, "in_the_perfect_film": "Ga at 1.96 Å (5 O), Zn at 1.96 Å (4 O), Ga at 2.02 Å (5 O), Zn at 2.09 Å (5 O)", "moved_from_there_Å": 0.81, "in_the_perfect_film_in_r²SCAN": {"C_Q_MHz": 4.0, "η": 0.41}, "C_Q_MHz": {"r²SCAN": -6.19, "LAK": -6.55, "HSE06": -6.17}, "η": {"r²SCAN": 0.62, "LAK": 0.54, "HSE06": 0.63}}, {"nucleus": "⁷¹Ga of atom 40", "is": "the most changed metal within 4 Å", "neighbours": "O at 1.79, 1.85, 1.86 and 1.89 Å; nearest metal Zn at 2.83 Å", "from_the_defect_Å": 3.77, "in_the_perfect_film": "O at 1.86, 1.95, 1.95, 1.96 and 1.96 Å; nearest metal Zn at 2.73 Å", "moved_from_there_Å": 0.41, "in_the_perfect_film_in_r²SCAN": {"C_Q_MHz": 11.3, "η": 0.26}, "C_Q_MHz": {"r²SCAN": -16.6, "LAK": -16.5, "HSE06": -17.4}, "η": {"r²SCAN": 0.38, "LAK": 0.38, "HSE06": 0.37}}], "other_atoms_within_4_Å": {"columns": "the atom (and its neighbours), its distance from the defect in Å, C_Q in MHz in the perfect film in r²SCAN, the same here in r²SCAN, LAK and HSE06, and η here in r²SCAN", "rows": ["O 85 (InGaZn) 2.33 4.94 4.96 4.67 5.15 0.50", "O 122 (In2Ga2) 2.35 3.35 2.75 2.63 2.82 0.79", "Ga 47 (5 O) 2.36 -8.2 10.4 10.3 10.7 0.78", "Zn 50 (4 O) 2.43 -21.5 -22.6 -22.7 -23.9 0.27", "Zn 66 (5 O) 2.52 -18.5 -21.7 -22.2 -22.4 0.67", "O 144 (InGaZn) 2.56 -3.19 -2.93 -2.72 -3.09 0.39", "O 160 (InGaZn2) 2.75 1.46 2.16 2.12 2.14 0.56", "Zn 49 (4 O) 2.82 25.5 23.9 24.2 23.9 0.05", "Ga 37 (5 O) 2.89 13.0 12.2 12.3 12.5 0.55", "O 97 (InGa2Zn) 2.95 2.21 2.45 2.36 2.55 0.38", "O 131 (InGaZn2) 3.07 -2.88 -3.18 -3.13 -3.23 0.95", "Ga 33 (4 O) 3.08 18.9 17.1 17.2 17.9 0.19", "O 141 (InGaZn, was InGaZn2) 3.29 -0.96 5.43 5.01 5.65 0.36", "O 143 (InGa2Zn) 3.43 1.11 -2.55 -2.43 -2.63 0.61", "O 104 (Ga2Zn, was Ga2Zn2) 3.64 -4.25 4.95 4.64 5.13 0.82", "In 5 (6 O, was 5 O) 3.73 294 316 315 336 0.68", "O 126 (InGaZn) 3.73 -3.15 -3.00 -2.85 -3.13 0.71", "In 15 (6 O) 3.76 139 137 135 144 0.06", "Ga 28 (6 O) 3.79 12.1 11.9 12.0 12.3 0.16", "O 124 (InGa2) 3.89 -4.01 -3.99 -3.87 -4.09 0.42", "O 139 (In3Zn, was In3) 3.97 4.42 3.18 2.88 3.46 0.43", "In 19 (5 O) 3.99 -109 -76 -75 -82 0.95"]}, "run_times": ["r²SCAN ground state, with core levels and field gradients, in VASP, 2 runs (168 to 169 atoms): 497 to 627 s each on 16 vCPUs (AMD EPYC, Intel Xeon).", "LAK ground state, with core levels and field gradients, in VASP (169 atoms): 847 s on 16 vCPUs (Intel Xeon).", "HSE06 ground state, with core levels and field gradients, in VASP (169 atoms): 2,673 s on 16 vCPUs (AMD EPYC)."]}